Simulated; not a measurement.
{"step": "AlHCl2* → AlHCl* + Cl*", "face": "θ-CuAl₂(101)", "about": "Part of a network of reactions for the thermal atomic layer deposition of CuAl2 on itself. The slab was cut from the crystal at rev-vdW-DF2's lattice (a = 6.044, c = 4.870 Å), and is 6.3 Å thick, with its lowest 42% of atoms held and Al and Cu outermost. In rev-vdW-DF2 its surface energy is 20% above that of the lowest face that was tried, (001), at chemical potentials midway between those of the film's equilibria with its two neighbouring solids. In rev-vdW-DF2's tests of this slab with Cl, CO and an adatom, a finer k-mesh than the energies' moved an energy of adsorption by up to 0.03 eV (2.5%), a wider cell (where the site was the same) by 0.01 eV (1.1%), and more held layers by 0.11 eV (10.4%), where the percentages are of those energies' mean size. By rev-vdW-DF2's static energies this ending would take up more Al even at the film's Al-poor limit, so a lone fragment here binds to a face that would probably be partly covered. The film is taken to be this form of the crystal, though it may grow in another, or be amorphous.", "method": "Plane-wave PAW DFT in our DFT code. rev-vdW-DF2 made the structures and vibrations, from starts that learned potentials proposed, and r²SCAN+rVV10, optB88-vdW and RPBE are single points on those structures. optB88-vdW is close kin to rev-vdW-DF2, so their agreement shows little, and RPBE has no dispersion, so it binds large fragments too weakly. A star marks what is adsorbed. Each fragment is alone in its cell on a clean face, where a film that grows is crowded and rough. Energies are electronic, with no zero-point energy unless they say so. The slab is Al48Cu24, with its lowest 30 atoms held, in a cell of 1.41 nm² by 22.5 Å, with a dipole correction. Its k-mesh is 2×2 shifted for structures and 3×3 shifted for energies, which are extrapolated from a Gaussian smearing of 0.2 eV. Each energy had a search for lower electronic states. rev-vdW-DF2's also tested for a magnet, and the other methods have spin only where it found one. Wavenumbers are with the slab held still, so by the reduced mass the stretch of a bond to one of its atoms is too low, by up to about half where that atom is much the lighter. Reactants and products are each at their lowest found, and apart, from runs that aren't among those timed here. Free molecules and solids were relaxed in rev-vdW-DF2 too, in cells and meshes of their own, and each method has one cutoff for them and the slab. Atoms count as bonded within 1.22 times the sum of their covalent radii plus 0.1 Å, and hollows of different stacking aren't told apart.", "search": "The learned potential PET-MAD began 18 scans and 40 guesses with the bonds half made, and refined the lowest, which it also tried at 24 other places. Another learned potential climbed from 32 copies of the lowest tops. DFT tried 4 of the lowest paths, and a lower one may exist. Moves between sites and conformers are taken to be faster than the step. One calculator jumped between all these structures, which is the likely cause of any warning on its trajectory's energy.", "known_errors": ["Against 15 barriers of small molecules on Ru, Rh, Ir and NiAl, derived from measurements (three are those of functionals that match molecular beams, one of them RPBE), the mean absolute error was 0.41 eV (46% of the mean size) in rev-vdW-DF2, 0.50 (55%) in r²SCAN+rVV10, 0.35 (39%) in optB88-vdW and 0.16 (18%) in RPBE. On average rev-vdW-DF2 put the 7 from the gas 0.56 eV (77%) too low, the 5 splittings on the surface 0.29 eV (31%) too low and the 3 recombinations 0.28 eV (22%) too high. In rev-vdW-DF2, 29 differences between them of over 0.2 eV (0.87 on average) were 58% off, and 86% had the right sign. So rev-vdW-DF2 missed our pass mark (0.2 eV and 25%, with differences under 50% off and 85% right in sign). RPBE met it. Trends between faces are barely tested. No measured case had a halogen, a precursor or a large ligand, or was on Mo or a silicide.", "In all 26 whole reactions that were checked against tabulated enthalpies (of metal halides, carbonyls and RuO₄), all four methods put the way from the gaseous precursor to the film too far uphill, by a mean 1.6 to 1.9 eV a molecule (47% to 57% of the mean size). Their spread doesn't show this error, and how it's shared among the steps is unknown.", "A random 162 steps were searched again on PET-MAD alone, about three times as hard and from another seed. In rev-vdW-DF2 its top was over 0.1 eV lower (about 14% of a typical barrier) in 24, and that much higher in 11. Only 10 of the lower ones were converged saddles that lead to the products, and those were at most 0.5 eV lower.", "As a test of the program alone, VASP made r²SCAN+rVV10 single points on the same structures for 1099 steps of smaller fragments without spin. Its barriers differed from our DFT code's by a mean 0.004 eV (0.6% of their mean size), and by at most 0.03."], "outcome": "The top is a saddle that was converged on DFT's forces, with a negative curvature along its mode. DFT relaxations from its two sides gave the structures before and after it. Those could stop at 0.05 eV/Å, so either may be a shelf and no true minimum.", "top_above_the_reactants_eV": {"rev-vdW-DF2": 0.14, "r²SCAN+rVV10": 0.06, "optB88-vdW": 0.1, "RPBE": 0.16, "range": "0.10 eV, 87% of their mean size (0.08 eV without RPBE)"}, "top_above_the_free_molecule_eV": {"rev-vdW-DF2": -1.29, "r²SCAN+rVV10": -1.55, "optB88-vdW": -1.33, "RPBE": -0.6, "range": "0.95 eV, 80% of their mean size (0.26 eV without RPBE)", "signs": "agree"}, "reaction_energy_eV": {"rev-vdW-DF2": -0.04, "r²SCAN+rVV10": -0.16, "optB88-vdW": -0.01, "RPBE": -0.1, "range": "0.15 eV, of values near zero (0.15 eV without RPBE)", "signs": "too near zero to tell"}, "rates": {"about": "By transition-state theory, at kT/h over the highest in free energy of the top and the two sides, with no tunnelling, diffusion or count of equivalent paths. Where two fragments meet, a constant is per site, and is to be multiplied by both coverages. The adsorbate's atoms vibrate harmonically on a rigid slab, with imaginary modes and those under 50 cm⁻¹ raised to that, which understates the entropy of what is loosely bound.", "°C": [200, 300, 400], "forward": {"rev-vdW-DF2_zero_point_change_to_the_top_eV": -0.03, "rev-vdW-DF2_prefactor_over_the_top_at_300_°C_per_s": "1.4e+13", "log10_rate_constant_per_s": {"rev-vdW-DF2": [12.0, 12.2, 12.4], "r²SCAN+rVV10": [12.8, 12.9, 13.0], "optB88-vdW": [12.3, 12.5, 12.7], "RPBE": [11.7, 12.0, 12.2], "range": [1.1, 0.9, 0.8], "range_without_RPBE": [0.8, 0.7, 0.6]}}, "backward": {"rev-vdW-DF2_zero_point_change_to_the_top_eV": 0.0, "rev-vdW-DF2_prefactor_over_the_top_at_300_°C_per_s": "6.1e+12", "log10_rate_constant_per_s": {"rev-vdW-DF2": [10.9, 11.2, 11.5], "r²SCAN+rVV10": [10.5, 10.9, 11.2], "optB88-vdW": [11.6, 11.8, 12.0], "RPBE": [10.0, 10.5, 10.9], "range": [1.6, 1.3, 1.1], "range_without_RPBE": [1.1, 0.9, 0.8]}}, "from_the_gas": {"about": "Of an ideal gas that is trapped at every collision, and then either leaves or takes this step, on 15 sites a nm².", "collisions_per_site_and_s_at_10_Pa": [8100.0, 7400.0, 6800.0], "log10_chance_per_collision": {"rev-vdW-DF2": [0.0, 0.0, 0.0], "r²SCAN+rVV10": [0.0, 0.0, 0.0], "optB88-vdW": [0.0, 0.0, 0.0], "RPBE": [0.0, 0.0, -0.1], "range": [0.0, 0.0, 0.1], "range_without_RPBE": [0.0, 0.0, 0.0]}}}, "in_rev-vdW-DF2": {"apart": {"AlHCl2*": "Al to 1 Al and 1 Cu; Cl to 1 Al; H to 1 Al", "AlHCl*": "Al to 2 Al and 1 Cu; H to 1 Al", "Cl*": "Cl to 1 Al and 1 Cu"}, "along_the_path": {"before": {"eV_against_the_top_on_the_structures_mesh": -0.08, "parting_Al1–Cl3_Å": 2.46, "bonded": "Al to 1 Al and 1 Cu; Cl to 1 Al"}, "top": {"eV_against_the_top_on_the_structures_mesh": 0.0, "parting_Al1–Cl3_Å": 3.15, "bonded": "Al to 1 Al and 1 Cu; Cl to 1 Al"}, "after": {"eV_against_the_top_on_the_structures_mesh": -0.11, "parting_Al1–Cl3_Å": 4.27, "bonded": "Al to 1 Al and 1 Cu; Cl to 1 Al; Cl to 1 Al and 1 Cu"}}, "at_the_top": {"bonds_to_the_slab_Å": {"Al1–Cu(s)": [2.36], "Al1–Al(s)": [3.12], "Cl3–Al(s)": [2.19]}, "own_bonds_Å": {"Al1–Cl2": 2.15, "Al1–H4": 1.58}, "bader_charge_e": -0.34, "bader_charges_e": {"Al1": 1.98, "Cl2": -0.83, "Cl3": -0.81, "H4": -0.69}, "work_function_eV": {"clean": 4.6, "with_it": 5.04}, "d_band_centre_of_the_bonded_atoms_when_clean_eV": -3.3, "largest_move_of_a_slab_atom_Å": 0.15, "wavenumbers_cm-1": "67i 30 34 50 88 92 251 283 422 448 568 1879", "structure_Å": "Al1 0.00 0.00 1.97; Cl2 -1.58 -1.29 2.66; Cl3 2.25 -2.20 1.97; H4 0.83 0.75 3.09; Cu(s) 0.13 0.06 -0.38; Al(s) -1.28 2.06 0.00; Al(s) 1.77 -1.67 -0.10"}}, "notes": ["No barrier was sought between the gas and its adsorbed state."], "run_times": ["a search for a fragment's poses with the learned potential PET-MAD (76 atoms): 389 s on 16 vCPUs (AMD EPYC).", "a search for a step's saddles with the learned potential PET-MAD (76 atoms): 316 s on 16 vCPUs (AMD EPYC).", "rev-vdW-DF2 search for a saddle and its ends in our DFT code, with the learned potential PET-MAD choosing the steps, 2 runs (76 atoms): 264 to 446 s each on 16 vCPUs (AMD EPYC).", "rev-vdW-DF2 relaxation of a slab in our DFT code (72 atoms): 53 s on 16 vCPUs (Intel Xeon).", "rev-vdW-DF2 single point on a slab in our DFT code, with a search for lower electronic states, 3 runs (72 to 76 atoms): 18 to 734 s each on 16 vCPUs (AMD EPYC, Intel Xeon).", "r²SCAN+rVV10 single point on a slab in our DFT code, with a search for lower electronic states, 2 runs (72 to 76 atoms): 152 to 243 s each on 16 vCPUs (Intel Xeon).", "optB88-vdW single point on a slab in our DFT code, with a search for lower electronic states, 2 runs (72 to 76 atoms): 28 to 151 s each on 16 vCPUs (AMD EPYC, Intel Xeon).", "RPBE single point on a slab in our DFT code, with a search for lower electronic states, 2 runs (72 to 76 atoms): 21 to 26 s each on 16 vCPUs (AMD EPYC).", "searches for saddles and their ends with a learned potential, and not DFT (76 atoms): 15 s on one shared H100.", "rev-vdW-DF2 force constants of an adsorbate by finite differences in our DFT code (76 atoms): 481 s on 16 vCPUs (AMD EPYC)."]}